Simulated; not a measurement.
{"what": "Decomposition of Hdmpd in the gas", "formula": "C7H12", "abbreviations": {"dmpd": "2,4-dimethylpentadienyl, C7H11", "Hdmpd": "2,4-dimethyl-1,3-pentadiene, C7H12"}, "about": "The first step by which one uncharged molecule falls into two, in the gas, which competes with atomic layer deposition. Routes of several steps, chains of radicals, reactions between molecules and those on surfaces weren't searched, and any of them can be far faster. The molecule is a precursor, a co-reactant or a possible by-product of a cycle that deposits a conductor, and may never have been made. Formulas show which atoms are joined, and no multiple bonds.", "method": {"program": "The DFT code, in Gaussian basis sets, with all electrons and scalar relativity (X2C), but for the values that are marked as in plane waves.", "search": "The learned potential OrbMol-v2 searched each species' shapes, conformers and spins. It also ranked the breaking of every bond outside a ring, and the usual eliminations, in which an atom or group moves through a ring of up to six to another that then leaves. It sought the saddles of up to six with low products. DFT followed the loss of each ligand from a metal, and what the potential found likeliest of the rest. Retro-ene steps, those that break two bonds of a ring, and most within one alkyl group weren't searched.", "structures": "The lowest few forms of each low spin, and the saddles, were relaxed in PBE0-D3(BJ), which also gave the harmonic vibrations. That used x2c-TZVPPall on C and H, and the energies' basis on other atoms.", "energies": "Single points on those structures, each with a search for lower electronic states, in x2c-TZVPPall (quadruple zeta from K on) with added diffuse functions, and with no counterpoise correction. Open shells are unrestricted, and so is a singlet where that lowers it. Each species has the spin that is lowest in ωB97M-V, which is the main method, and a saddle has the molecule's. ωB97M(2) is a double hybrid, which can fail badly for a partly filled d shell.", "CCSD(T)": "On restricted Hartree–Fock orbitals, in x2c-TZVPPall, plus MP2's change on going to x2c-QZVPPall with added diffuse functions. Hf to Hg instead have cc-pwCVTZ-PP and cc-pwCVQZ-PP, with core potentials. The valence is correlated, with any shells just under it. It isn't extrapolated to a complete basis.", "plane_waves": "Four functionals that are used on metals' surfaces are shown for comparison, and enter no rate. They are PAW single points on the same structures and spins, with 10 Å or more between periodic images, and cutoffs centred on 510 or 570 eV. RPBE has no dispersion, and optB88-vdW is close kin to rev-vdW-DF2, so their agreement shows little.", "thermal_terms": "An ideal gas of rigid rotors with unscaled harmonic vibrations, in one conformer. The entropy of modes under about 100 cm⁻¹ is damped by Grimme's formula. All the methods share these terms, and the spin–orbit shift.", "charges_and_bond_orders": "Intrinsic charges come from the DFT code's own form of intrinsic atomic orbitals, and bond orders are Wiberg–Mayer indices in similar orbitals.", "rates": "A channel with a saddle has transition-state theory's rate, with no tunnelling. One without is a rough ceiling, as no path was calculated: the equilibrium constant, times the rate at which its products would rejoin at every collision of hard spheres 5 Å across. That ceiling and kT/h cap every channel. A barrier to rejoining, a change of spin or the need to line up can make the real rate lower by powers of ten. Each is then slowed to 100 Pa of N2 by Lindemann and Hinshelwood's formula, with strong collisions and harmonic states. They're forward rates alone, and an error of 10 kJ/mol changes one 8-fold at 300 °C. The shared entropies' error can be tenfold too, and isn't in the spread."}, "check_against_measurements": "On 36 measured main-group bond enthalpies (nearly all to H, halogens or alkyls, and none of them to Ga or In), ωB97M-V is off by a mean of 10 kJ/mol (3.1%), and passes the marks that were set beforehand. Against 5 measured rates of silanes' and aluminium alkyls' eliminations at high pressure, the rates were off by a mean factor of 18.1 in ωB97M-V, 19.8 in PBE0-D3(BJ) and 86.0 in r²SCAN-D4. As free-energy barriers, in ωB97M-V, 8 differences between them of over 0.2 eV (0.68 on average) were 29% off, and 100% had the right sign. So ωB97M-V missed our pass mark (tenfold, with differences under 50% off and 85% right in sign). No transition metal's rate was checked, nor the slowing at low pressure.", "searched": {"starts_of_the_molecule": 32, "channels_ranked_by_the_learned_potential": 9, "saddles_sought": 0, "saddles_that_it_found": 0}, "doubts": ["A molecule with a ring or a multiple bond often falls apart fastest by a shift of hydrogen, a retro-ene step or its ring's opening, which the total lacks."], "channels": [{"reaction": "Hdmpd → CH3C(CH3)CHCCH2 + CH3", "how": "a covalent bond breaks", "products_less_the_molecule": {"enthalpy_at_298_K_kJ_per_mol": {"ωB97M-V": 362.6, "PBE0-D3(BJ)": 348.5, "r²SCAN-D4": 318.7, "ωB97M(2)": 373.2, "CCSD(T)": 366.7}, "agreement": "They agree on its sign, and span 54 kJ/mol, or 15% of ωB97M-V's.", "the_same_in_plane_waves": {"rev-vdW-DF2": 344.4, "r²SCAN+rVV10": 320.7, "optB88-vdW": 337.7, "RPBE": 305.8}, "PBE0-D3(BJ)_entropy_at_298_K_and_1_bar_J_per_mol_K": 177}, "ceiling_on_the_forward_rate_at_300_°C": {"log10_per_s_in_100_Pa_of_N2": {"ωB97M-V": -13.7, "PBE0-D3(BJ)": -12.4, "r²SCAN-D4": -9.7, "ωB97M(2)": -14.6, "CCSD(T)": -14.0}, "in_ωB97M-V": {"at_high_pressure": {"log10_per_s": -13.7, "Arrhenius_energy_kJ_per_mol": 363, "log10_of_the_prefactor_per_s": 19.5}, "log10_of_the_share_of_10_Pa_of_this_reactant_that_this_step_alone_would_split_at_equilibrium": -9.8}}}, {"reaction": "Hdmpd → dmpd + H", "how": "a covalent bond breaks", "products_less_the_molecule": {"enthalpy_at_298_K_kJ_per_mol": {"ωB97M-V": 350.8, "PBE0-D3(BJ)": 331.7, "r²SCAN-D4": 322.0, "ωB97M(2)": 354.0, "CCSD(T)": 350.9}, "agreement": "They agree on its sign, and span 32 kJ/mol, or 9% of ωB97M-V's.", "the_same_in_plane_waves": {"rev-vdW-DF2": 338.7, "r²SCAN+rVV10": 322.1, "optB88-vdW": 334.5, "RPBE": 319.0}, "PBE0-D3(BJ)_entropy_at_298_K_and_1_bar_J_per_mol_K": 101}, "ceiling_on_the_forward_rate_at_300_°C": {"log10_per_s_in_100_Pa_of_N2": {"ωB97M-V": -16.0, "PBE0-D3(BJ)": -14.3, "r²SCAN-D4": -13.4, "ωB97M(2)": -16.3, "CCSD(T)": -16.0}, "in_ωB97M-V": {"at_high_pressure": {"log10_per_s": -16.0, "Arrhenius_energy_kJ_per_mol": 353, "log10_of_the_prefactor_per_s": 16.1}, "log10_of_the_share_of_10_Pa_of_this_reactant_that_this_step_alone_would_split_at_equilibrium": -11.3}}}], "these_channels_together": {"conditions": "10 Pa of the vapour in 100 Pa of N2. In ωB97M-V at 300 °C the fastest is Hdmpd → CH3C(CH3)CHCCH2 + CH3, which has only a ceiling. It's for single molecules, with no oligomer counted.", "fastest_of_them_at_300_°C": "the same in every method", "log10_of_the_ceiling_on_the_forward_rate_per_s": {"100 °C": {"ωB97M-V": -31.4, "PBE0-D3(BJ)": -29.4, "r²SCAN-D4": -25.2, "ωB97M(2)": -32.8, "CCSD(T)": -31.9}, "200 °C": {"ωB97M-V": -20.7, "PBE0-D3(BJ)": -19.1, "r²SCAN-D4": -15.8, "ωB97M(2)": -21.8, "CCSD(T)": -21.1}, "300 °C": {"ωB97M-V": -13.7, "PBE0-D3(BJ)": -12.4, "r²SCAN-D4": -9.7, "ωB97M(2)": -14.6, "CCSD(T)": -14.0}, "400 °C": {"ωB97M-V": -8.7, "PBE0-D3(BJ)": -7.6, "r²SCAN-D4": -5.3, "ωB97M(2)": -9.5, "CCSD(T)": -9.1}}, "spread_across_methods_in_powers_of_ten": {"100 °C": 7.6, "200 °C": 6.0, "300 °C": 5.0, "400 °C": 4.2}, "°C_at_which_the_ceiling_on_the_forward_rate_reaches_0.01_per_s": {"ωB97M-V": 610, "PBE0-D3(BJ)": 575, "r²SCAN-D4": 505, "ωB97M(2)": 640, "CCSD(T)": 620}, "°C_at_which_Hdmpd → CH3C(CH3)CHCCH2 + CH3_alone_would_split_1%_of_10_Pa_of_its_reactant_at_equilibrium": {"ωB97M-V": "over 800", "PBE0-D3(BJ)": 765, "r²SCAN-D4": 680, "ωB97M(2)": "over 800", "CCSD(T)": "over 800"}}, "species": [{"species": "Hdmpd", "spin_in_ωB97M-V": "singlet", "in_PBE0-D3(BJ)": {"bond_lengths_Å": {"C–H": [1.08, 1.09], "C–C": [1.33, 1.34, 1.47, 1.49, 1.5]}, "dipole_moment_D": 0.57, "highest_filled_level_eV": -6.36, "orbital_gap_eV": 5.99, "zero_point_energy_kJ_per_mol": 445.0, "entropy_at_298_K_J_per_mol_K": 378, "atoms_Å": "C 0.000 0.000 0.000; H 0.856 -0.577 0.324; H -0.001 0.355 -1.024; C -1.030 0.242 0.812; C -2.247 0.977 0.335; H -2.406 1.887 0.920; H -2.164 1.250 -0.717; H -3.142 0.362 0.461; C -1.089 -0.218 2.203; H -2.060 -0.603 2.512; C -0.133 -0.171 3.138; C 1.228 0.411 2.931; H 1.286 1.014 2.026; H 1.507 1.027 3.791; H 1.984 -0.378 2.858; C -0.390 -0.698 4.514; H 0.331 -1.480 4.769; H -0.267 0.092 5.262; H -1.393 -1.113 4.610"}}, {"species": "dmpd", "spin_in_ωB97M-V": "doublet", "in_PBE0-D3(BJ)": {"bond_lengths_Å": {"C–H": [1.08, 1.09], "C–C": [1.36, 1.42, 1.5]}, "atoms_Å": "C 0.000 0.000 0.000; H 0.416 0.388 0.922; H -0.435 -0.991 0.026; C 0.025 0.735 -1.148; C -0.571 0.138 -2.393; H 0.167 0.046 -3.190; H -0.959 -0.858 -2.181; H -1.393 0.742 -2.778; C 0.612 2.024 -1.105; H 0.994 2.302 -0.127; C 0.794 3.019 -2.098; C 1.408 4.182 -1.739; H 1.574 4.977 -2.455; H 1.748 4.346 -0.724; C 0.346 2.857 -3.524; H 0.593 3.750 -4.097; H -0.731 2.702 -3.595; H 0.830 2.007 -4.006"}}, {"species": "H", "spin_in_ωB97M-V": "doublet"}, {"species": "CH3C(CH3)CHCCH2", "spin_in_ωB97M-V": "doublet", "in_PBE0-D3(BJ)": {"bond_lengths_Å": {"C–H": [1.09, 1.1], "C–C": [1.3, 1.34, 1.4, 1.49]}, "atoms_Å": "C 0.000 0.000 0.000; H 0.254 1.042 -0.187; H 0.543 -0.741 -0.584; C -0.899 -0.339 0.871; C -1.821 -0.691 1.784; H -1.453 -0.858 2.795; C -3.187 -0.863 1.562; C -3.799 -0.662 0.222; H -4.300 -1.575 -0.120; H -4.569 0.117 0.256; H -3.058 -0.379 -0.525; C -4.091 -1.257 2.676; H -3.552 -1.381 3.616; H -4.878 -0.510 2.831; H -4.606 -2.200 2.454"}}, {"species": "CH3", "spin_in_ωB97M-V": "doublet", "in_PBE0-D3(BJ)": {"bond_lengths_Å": {"C–H": [1.08]}, "atoms_Å": "C 0.000 0.000 0.000; H 0.208 0.568 0.894; H -0.318 -1.029 0.076; H 0.110 0.460 -0.970"}}], "relaxed_again_in_plane_waves": {"method": "From the same search, relaxed in rev-vdW-DF2 with the spin held, and with vibrations by finite differences. Its entropy is harmonic, at 1 bar, with softer modes raised to 50 cm⁻¹.", "species": [{"species": "Hdmpd", "in_rev-vdW-DF2": {"spin": "singlet", "entropy_at_298_K_J_per_mol_K": 379, "wavenumbers_cm⁻¹_(imaginary_as_negative)": "64 136 168 178 205 242 339 363 403 442 514 568 686 815 838 874 875 938 963 977 995 1031 1061 1062 1175 1248 1339 1358 1362 1369 1395 1420 1427 1430 1440 1443 1446 1627 1652 2919 2924 2931 2960 2966 2977 3009 3022 3025 3030 3052 3137"}}]}, "run_times": ["search over shapes, conformers and spins, with the learned potential OrbMol-v2, 4 runs (4 to 19 atoms): 16 to 62 s each on 4 vCPUs (AMD EPYC, Intel Xeon).", "rev-vdW-DF2 relaxations and vibrations in plane waves, in the DFT code (19 atoms): 1,338 s on 8 vCPUs (AMD EPYC).", "single points in four functionals in plane waves, in the DFT code, 6 runs (1 to 19 atoms): 67 to 199 s each on 8 vCPUs (AMD EPYC).", "PBE0-D3(BJ) relaxations and vibrations, in the DFT code, 2 runs (18 to 19 atoms): 41 to 47 s each on 8 vCPUs (AMD EPYC).", "single points in four functionals, with PBE0's charges and bond orders, in the DFT code, 2 runs (18 to 19 atoms): 43 to 46 s each on 8 vCPUs (AMD EPYC).", "survey of the ways to fall apart, with the learned potential OrbMol-v2 (19 atoms): 57 s on 4 vCPUs (Intel Xeon).", "CCSD(T) in a triple-zeta basis, and MP2 in a quadruple-zeta one, in the DFT code, 3 runs (15 to 19 atoms): 127 to 702 s each on 16 vCPUs (AMD EPYC).", "PBE0-D3(BJ) relaxations and vibrations, in the DFT code, 3 runs (1 to 15 atoms): 3 to 134 s each on 4 vCPUs (AMD EPYC).", "single points in four functionals, with PBE0's charges and bond orders, in the DFT code, 3 runs (1 to 15 atoms): 4 to 77 s each on 4 vCPUs (AMD EPYC).", "CCSD(T) in a triple-zeta basis, and MP2 in a quadruple-zeta one, in the DFT code, 2 runs (1 to 4 atoms): 2 to 4 s each on 4 vCPUs (AMD EPYC)."]}